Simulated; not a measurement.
{"formula": "MgRu4Sn3", "space_group": "I4/mmm", "property": "Mössbauer parameters", "of": {"nucleus": "119Sn"}, "method": {"name": "r²SCAN", "program": "dft", "known_error": "In our tests its isomer shifts missed 27 measured ones by 0.12 mm/s on average, and its splittings were typically a quarter off, and too large for tin(II)."}, "notes": ["The parameters are for atoms at rest. Velocities are for the γ ray of 23.87 keV. The splitting has the sign of eQVzz, for the excited level's tabulated quadrupole moment Q of −132 mb (Stone, IAEA, INDC(NDS)-0833, 2021). A site's number counts its element's sites in the structure's order.", "The isomer shift is against CaSnO₃ or SnO₂, from the density at the nucleus by a straight line that is fitted to the measured shifts of 27 sites. How well it ranks similar crystals hasn't been tested.", "Spin–orbit coupling is left out, which can move the gradients at and beside Sn. In our tests it moved some heavy elements' by next to nothing, and Bi's in Bi₂Se₃ by over half."], "caution": "The crystal's structure or ground state is in some doubt; see the notes after the results.", "values": {"sites": {"Sn1": {"isomer_shift_mm_per_s": 1.21, "quadrupole_splitting_mm_per_s": -0.54, "Vzz_1e21_V_per_m2": 6.52, "asymmetry": 0, "Vzz_axis": "along c"}, "Sn2": {"isomer_shift_mm_per_s": 1.16, "quadrupole_splitting_mm_per_s": 0.21, "Vzz_1e21_V_per_m2": -2.52, "asymmetry": 0, "Vzz_axis": "along c"}}, "mean_isomer_shift_mm_per_s": 1.18}, "structure": {"cell": {"a": 4.487, "c": 12.659}, "sites": [["Mg", "2a", 0, 0, 0], ["Ru", "8g", 0, 0.5, 0.1274], ["Sn", "2b", 0, 0, 0.5], ["Sn", "4e", 0, 0, 0.2451]], "relaxed_in": "r²SCAN", "starting_structure": "a calculated one from the Alexandria database"}, "ground_state": {"method": "r²SCAN", "program": "dft", "energy_above_hull_meV_per_atom": 10, "magnetic_order": "none"}, "notes_on_the_results": {"notes": ["By Löwdin's projections, Sn1's valence shell holds 1.26 s and 2.83 p electrons, of which the p orbital along the axis of Vzz holds 0.83 electrons, and the two across it 1.00 each on average; Sn2's valence shell holds 1.19 s and 2.67 p electrons, of which the p orbital along the axis of Vzz holds 0.94 electrons, and the two across it 0.86 each on average. These counts move charge from anions to cations, so they compare only between sites with like neighbours, and to about 0.03 electron. In our tests an imbalance of under 0.2 electron followed the gradient poorly. In a few test crystals an s electron was worth about +3.6 mm/s of shift, and a p electron −0.4.", "The remaining notes are on the crystal's structure and ground state.", "The crystal lies 10 meV per atom above another structure of this formula, one from our own calculations in space group R-3m."]}, "run_times": {"this_property": ["r²SCAN single point with electric field gradients (8 atoms, 3,087 k-points): 12 s on 16 vCPUs (AMD EPYC).", "r²SCAN single point with electric field gradients (8 atoms, 1,600 k-points): 20 s on 4 vCPUs (AMD EPYC).", "r²SCAN single point (8 atoms, 800 k-points): 20 s on 4 vCPUs (AMD EPYC).", "Together these used 5.9 vCPU-minutes."]}}